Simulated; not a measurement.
{"formula": "Ni7Cu3", "space_group": "C2/m", "property": "relaxed structure and formation energy", "method": {"name": "r²SCAN", "program": "dft", "known_error": "On magnetic metals in our tests, it missed measured formation enthalpies by 0.08 eV per atom and volumes by 2% on average. Its competing phases and elements may have used any of our builds. Put on one zero, their energies agreed within 0.13 meV per atom in nine of ten, but about one magnetic run in fifty ended in another state."}, "notes": ["A learned potential took the relaxation's first steps, and DFT finished it. No distortion of lower symmetry was looked for, except any that an order of spins or orbitals brings, so the crystal may be unstable against one.", "The hull is built from a list of measured and predicted phases of these elements, in the same method. Most of those were relaxed by a learned potential and then loosely by DFT, which in a few left the potential's cell as it was.", "In our tests the cohesive energies of 22 transition metals missed by 0.4 eV per atom on average, and a compound carries its elements' errors in proportion.", "The states at the Fermi level are averaged over about 0.1 eV.", "A label such as Ni1 counts that element's sites, in the structure's order.", "The formation energy is relative to ferromagnetic fcc Ni and fcc Cu.", "Our list of phases has no other structure of this formula, so none was compared.", "r²SCAN can give a metal moments that are too large, or that the real one lacks, and can choose the wrong order."], "values": {"formation_energy_eV_per_atom": 0.055, "energy_above_hull_meV_per_atom": 55, "cohesive_energy_eV_per_atom": 4.37, "band_gap_eV": 0.0, "states_at_fermi_level_per_eV_per_atom": 0.78, "unenhanced_sommerfeld_coefficient_mJ_per_K2_per_mol_of_atoms": 1.84, "density_g_per_cm3": 9.3, "volume_Å3_per_atom": 10.74, "magnetic_order": "ferromagnetic", "kind_of_order_is_decided_in_this_method": true, "net_moment_μB_per_formula_unit": 4.05, "dimensions_of_bonding": 3, "is_polar": false, "nearest_neighbours_Å": {"Ni–Ni": 2.45, "Ni–Cu": 2.46}, "neighbours": {"Ni1": "8 Ni (4 at 2.47 and 4 at 2.48 Å) and 4 Cu at 2.48 Å [cuboctahedron]", "Ni2": "7 Ni at 2.46 to 2.49 Å and 5 Cu (2 at 2.47 and 3 at 2.49 Å) [cuboctahedron]", "Ni3": "8 Ni (1 at 2.45, 2 at 2.47 and 5 at 2.48 Å) and 4 Cu at 2.48 Å [cuboctahedron]", "Ni4": "7 Ni at 2.45 to 2.49 Å and 5 Cu (2 at 2.46, 2 at 2.49 and 1 at 2.50 Å) [cuboctahedron]", "Cu1": "12 Ni (4 at 2.46, 2 at 2.47 and 6 at 2.48 Å) [cuboctahedron]", "Cu2": "10 Ni at 2.47 to 2.50 Å and 2 Cu at 2.47 Å [cuboctahedron]"}, "lowest_mixture_of_other_formulas": [{"formula": "Ni", "share_of_atoms": 0.7}, {"formula": "Cu", "share_of_atoms": 0.3}], "energy_above_that_mixture_meV_per_atom": 55}, "measured": ["Measured on Cu0.3Ni0.7 (alloy): saturation moment per atom 0.17 μB (150 K, 23.4 nm thick film, at 4.5 kOe, polarized neutron reflectometry)."], "structure": {"cell": {"a": 12.626, "b": 3.498, "c": 4.961, "beta": 101.3}, "sites": [["Ni", "2a", 0, 0, 0], ["Ni", "4i", 0.1999, 0, 0.5973], ["Ni", "4i", 0.4, 0, 0.6997], ["Ni", "4i", 0.4019, 0, 0.2015], ["Cu", "2c", 0, 0, 0.5], ["Cu", "4i", 0.1999, 0, 0.0992]], "relaxed_in": "r²SCAN", "before_relaxation": {"source": "a calculated one from the Alexandria database", "space_group": "C2/m", "cell": {"a": 12.78, "b": 3.537, "c": 5.025, "beta": 101.09}, "sites": [["Ni", "2a", 0, 0, 0], ["Ni", "4i", 0.2, 0, 0.5965], ["Ni", "4i", 0.3998, 0, 0.7003], ["Ni", "4i", 0.4018, 0, 0.2023], ["Cu", "2c", 0, 0, 0.5], ["Cu", "4i", 0.1998, 0, 0.0989]]}}, "notes_on_the_results": {"notes": ["The relaxed crystal is itself among the listed phases, one from Alexandria."]}, "run_times": {"relaxation_and_ground_state": ["The learned potential PET-OMat, first guess at the structure, which DFT may not use (10 atoms): 13 s on 4 vCPUs (AMD EPYC).", "r²SCAN single point, 2 runs (10 atoms): 31 s (450 k-points, light settings) and 37 s (100 k-points, spin-polarised) on 4 vCPUs (Intel Xeon).", "r²SCAN single point, 28 runs (spin-polarised): from 11 s (10 atoms, 540 k-points, light settings) to 2.7 min (20 atoms, 240 k-points, light settings) on 16 vCPUs, summing to 20 min.", "r²SCAN relaxation, 3 runs (spin-polarised): from 30 s (10 atoms, 360 k-points, 5 steps) to 1.9 min (20 atoms, 432 k-points, 4 steps) on 16 vCPUs (Intel Xeon), summing to 3.4 min.", "r²SCAN single point, 7 runs (20 atoms, spin-polarised, light settings): from 7.3 min (240 k-points) to 19 min (270 k-points) on 32 vCPUs, summing to 80 min.", "r²SCAN single point, 5 runs (20 atoms, spin-polarised, light settings): from 59 s (225 k-points) to 17 min (270 k-points) on 16 vCPUs, summing to 26 min.", "r²SCAN single point, with its SCF unconverged, 4 runs (20 atoms, spin-polarised, light settings): from 5.4 min to 13 min (both of those: 270 k-points) on 16 vCPUs, summing to 30 min.", "r²SCAN single point with band energies, 2 runs (10 atoms, 864 k-points, spin-polarised): 38 s (bands at 289 k-points) and 66 s (bands at 288 k-points) on 16 vCPUs.", "Together these used 65 vCPU-hours."]}}